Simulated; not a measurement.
{"formula": "Cu2MgV2O8", "space_group": "C2/m", "property": "effective masses", "method": {"name": "r²SCAN without spin–orbit coupling or phonons, as the bare bands' conductivity masses, averaged over each edge's carriers at 300 K", "program": "The DFT code and BoltzTraP2 26.3.1"}, "notes": ["A carrier's mass is the harmonic mean over directions.", "The distance to the next band is the least at one k-point, among the states within 0.1 eV of the edge.", "The masses are averaged over magnetic domains.", "The moments are held in their order, which a real crystal may have lost at 300 K. Another order, even of nearly the same energy, can halve or double a heavy mass.", "Values are capped at 50 mₑ. A heavier mass is only rough, and the interpolation's noise can make it far too light.", "The remaining notes are on the crystal's structure and ground state.", "r²SCAN can choose the wrong magnetic order, or give one to a crystal that really has none."], "caution": "Some of these results are doubtful; see the notes after them.", "structure": {"cell": {"a": 10.269, "b": 5.799, "c": 5.575, "beta": 118.81}, "sites": [["Cu", "4e", 0.25, 0.25, 0], ["Mg", "2c", 0, 0, 0.5], ["V", "4i", 0.3644, 0, 0.6112], ["O", "4i", 0.2348, 0, 0.7542], ["O", "4i", 0.2681, 0, 0.2522], ["O", "8j", 0.0289, 0.2669, 0.2834]], "relaxed_in": "r²SCAN", "starting_structure": "a calculated one from the Materials Project"}, "values": {"electron_mass_mₑ": 13, "electron_masses_by_direction_mₑ": {"along b": 7.6, "along c": 12, "normal to the bc plane": "over 50"}, "electron_density_of_states_mass_mₑ": 12, "effective_density_of_conduction_states_at_300_K_per_cm3": 1.1e+21, "distance_to_the_next_conduction_band_of_its_spin_eV": 0.01, "hole_mass_mₑ": 4.3, "hole_masses_by_direction_mₑ": {"at 6° from the normal to the bc plane": 2.9, "along b": 4.5, "at 6° from c": 7.2}, "hole_density_of_states_mass_mₑ": 3.6, "effective_density_of_valence_states_at_300_K_per_cm3": 1.7e+20, "distance_to_the_next_valence_band_of_its_spin_eV": 0.13}, "ground_state": {"method": "r²SCAN", "program": "dft", "energy_above_hull_meV_per_atom": 27, "magnetic_order": "antiferromagnetic"}, "notes_on_the_results": {"notes": ["Electrons: 7.59 mₑ along b, 11.8 along c and 53 normal to the bc plane, with a harmonic mean of 12.7. Their density-of-states mass, with all bands and valleys, is 12.2 mₑ. At the edge's own wavevector, the next band of its spin lies 0.16 eV higher. Among the states within 0.1 eV of the edge, that vertical distance falls to about 0.01 eV.", "HSE06 puts a band edge in another valley, so the masses may differ from these.", "The gap of these bands, 1.38 eV, is well under HSE06's, 3.66, but HSE06 can overstate the gaps of such compounds, so either may be the nearer.", "The magnetic cell is twice as large as the crystal's primitive cell. That folds the bands, so the next band can be the same one, brought from another wavevector.", "The remaining notes are on the crystal's structure and ground state.", "The crystal's relaxation moved far from the starting structure.", "Another structure of this formula, a measured one (COD 2002785) in space group P2_1/c, lies 25 meV per atom below the crystal.", "Without a U, the gap in r²SCAN of a compound with moments on an open d shell can be several times too narrow."], "on_the_method": {"known_error": "We have no test on magnets or on bands as narrow as its electrons' and holes', whose masses depend strongly on the functional, and whose real carriers often hop as small polarons."}}, "run_times": {"this_property": ["r²SCAN single point with band energies, 4 runs (26 atoms, 128 k-points, spin-polarised): from 90 s (bands at 99 k-points) to 2.9 min (bands at 320 k-points) on 16 vCPUs (AMD EPYC), summing to 9.7 min.", "BoltzTraP2, band interpolation and Boltzmann transport (26 atoms, 12 bands, 365 irreducible k-points): 7 s on 4 vCPUs (AMD EPYC).", "Together these used 2.6 vCPU-hours."]}}